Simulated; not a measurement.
{"formula": "Sc2SiS", "space_group": "Cmcm", "property": "vacancy", "of": {"defect": "Sc vacancy", "site": ["Sc", "4c", 0, 0.3228, 0.25], "charge": 0}, "method": {"name": "r²SCAN supercell, relaxed in a fixed cell", "program": "dft", "known_error": "In 25 pure metals the vacancy's energy was 0.3 eV from the measured one on average and up to 1.1 eV off; no alloy or metallic compound was checked, and of magnetic compounds only two oxides, whose O vacancies were 0.3 and 0.9 eV too high."}, "notes": ["It is in a supercell of 72 atoms that repeats every 11.1 Å.", "In the compound the chemical potential of Sc is at most its element's, and wherever it is lower, the vacancy costs less by as much.", "An element's sites are numbered in the order in which the structure lists them."], "values": {"formation_energy_with_its_atom_put_in_its_element_eV": 1.85, "the_same_with_no_atom_moved_eV": 2.17, "element_as": "hcp Sc (space group P6_3/mmc, ferromagnetic in r²SCAN, unlike the real metal; the moments lower that metal by about 40 meV per Sc atom)", "change_of_net_moment_muB": 0.0}, "structure": {"cell": {"a": 3.81, "b": 20.342, "c": 3.697}, "sites": [["Sc", "4c", 0, 0.0663, 0.25], ["Sc", "4c", 0, 0.3228, 0.25], ["Si", "4c", 0, 0.4586, 0.25], ["S", "4c", 0, 0.1918, 0.25]], "relaxed_in": "r²SCAN", "starting_structure": "a calculated one from the Alexandria database"}, "ground_state": {"method": "r²SCAN", "program": "dft", "energy_above_hull_meV_per_atom": 0, "magnetic_order": "none"}, "notes_on_the_results": {"notes": ["Of the sites that DFT relaxed, the cheapest is Sc2.", "Relaxing moves the nearest atoms: 5 S by 0.05 Å outwards on average; 1 Si by 0.13 Å outwards.", "A learned potential (PET-OMat) gave DFT its first guesses, and found no other low minimum by pushing the atoms around this vacancy. Also relaxed: Sc1, 1.07 eV higher (its largest move is Si's 0.08 Å). That comparison is only on the relaxation's coarser k-points."]}, "run_times": {"this_property": ["The learned potential PET-OMat, relaxations of a supercell with a vacancy (71 atoms, 2 defect positions): 30 s on 16 vCPUs (Intel Xeon).", "r²SCAN relaxation in a fixed cell, 3 runs (16 k-points): from 31 s (72 atoms, 5 steps) to 34 s (71 atoms, 4 steps) on 16 vCPUs (AMD EPYC), summing to 97 s.", "r²SCAN single point, 5 runs (71 atoms): from 47 s (16 k-points, spin-polarised) to 1.8 min (120 k-points) on 16 vCPUs (AMD EPYC), summing to 5.0 min.", "r²SCAN single point, 4 runs: from 7 s (8 atoms, 144 k-points) to 85 s (71 atoms, 16 k-points) on 4 vCPUs (Intel Xeon 6975P-C), summing to 3.3 min.", "Together these used 2.1 vCPU-hours.", "Its runs, timed or not, include those on the perfect crystal, but not any shared ones behind its element's energy."]}}